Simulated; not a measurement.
{"series": "Ions by the loss of tBu from M(tBu)Cl2, in the gas", "what_changes": "the central atom, M", "about": "These values are gathered from the members' own records, and the series may have further members that aren't given here. A pair of members is compared in the methods that have both. The methods disagree on it if two put it in opposite orders, each by more than any stated margin, and it's otherwise too close to tell if one is within that margin. Signs are counted likewise. A percentage is null where the mean size is within the margin. Agreement between methods doesn't show that they're right.", "quantities": [{"quantity": "the threshold at 0 K of dissociative attachment, with the electron on what is lost, in eV", "methods_and_checks": ["A threshold is the least energy that an electron has to bring for the parts at rest, with no barrier or resonance calculated, and a negative one means that the step gives out energy. Single points in PySCF, in a triple-zeta basis with diffuse functions (quadruple zeta for CCSD(T)), on ωB97X-D3(BJ) structures, with a shared spin–orbit shift and, unless the value is vertical, zero-point energy. A member may never have been made. Each ion has the lowest form that any start reached. Other isomers weren't searched for, and may lie lower. Thresholds of attachment aren't checked against measurements."], "members": [{"member": "e⁻ + Sc(tBu)Cl2 → ScCl2 + tBu⁻", "note": "Sc(tBu)Cl2 has 1 further Sc–C contact at a bonding distance (2.39 Å). ωB97M-V is 0.35 eV from CCSD(T) for this value, so the main value is unsure.", "ωB97M-V": 2.71, "PBE0-D3(BJ)": 2.86, "r²SCAN-D4": 2.76, "B2GP-PLYP-D3(BJ)": 2.94, "CCSD(T)": 3.07}, {"member": "e⁻ + Y(tBu)Cl2 → YCl2 + tBu⁻", "note": "Y(tBu)Cl2 has 1 further Y–C contact at a bonding distance (2.55 Å).", "ωB97M-V": 2.69, "PBE0-D3(BJ)": 2.64, "r²SCAN-D4": 2.55, "B2GP-PLYP-D3(BJ)": 2.62, "CCSD(T)": 2.61}, {"member": "e⁻ + La(tBu)Cl2 → LaCl2 + tBu⁻", "note": "La(tBu)Cl2 has 2 further La–C contacts at a bonding distance (2.92, 2.93 Å) and 2 further La–H contacts at a bonding distance (2.64 Å).", "ωB97M-V": 2.72, "PBE0-D3(BJ)": 2.63, "r²SCAN-D4": 2.49, "B2GP-PLYP-D3(BJ)": 2.66, "CCSD(T)": 2.61}, {"member": "e⁻ + B(tBu)Cl2 → BCl2 + tBu⁻", "ωB97M-V": 4.33, "PBE0-D3(BJ)": 4.14, "r²SCAN-D4": 3.89, "B2GP-PLYP-D3(BJ)": 4.21, "CCSD(T)": 4.19}, {"member": "e⁻ + Al(tBu)Cl2 → AlCl2 + tBu⁻", "ωB97M-V": 3.23, "PBE0-D3(BJ)": 3.05, "r²SCAN-D4": 2.88, "B2GP-PLYP-D3(BJ)": 3.12, "CCSD(T)": 3.09}, {"member": "e⁻ + Si(tBu)Cl2 → SiCl2 + tBu⁻", "ωB97M-V": 1.69, "PBE0-D3(BJ)": 1.99, "r²SCAN-D4": 1.93, "B2GP-PLYP-D3(BJ)": 1.88, "CCSD(T)": 1.74}, {"member": "e⁻ + P(tBu)Cl2 → PCl2 + tBu⁻", "ωB97M-V": 2.93, "PBE0-D3(BJ)": 2.82, "r²SCAN-D4": 2.62, "B2GP-PLYP-D3(BJ)": 2.87, "CCSD(T)": 2.86}, {"member": "e⁻ + As(tBu)Cl2 → AsCl2 + tBu⁻", "ωB97M-V": 2.61, "PBE0-D3(BJ)": 2.59, "r²SCAN-D4": 2.41, "B2GP-PLYP-D3(BJ)": 2.63, "CCSD(T)": 2.58}, {"member": "e⁻ + Sb(tBu)Cl2 → SbCl2 + tBu⁻", "ωB97M-V": 2.38, "PBE0-D3(BJ)": 2.38, "r²SCAN-D4": 2.19, "B2GP-PLYP-D3(BJ)": 2.41, "CCSD(T)": 2.33}], "agreement": {"margin": 0.05, "all methods": {"on_each_member's_sign": {"agree": 9, "disagree": 0}, "on_each_pair's_order": {"agree": 29, "disagree": 1, "too_close_to_tell": 6}}, "PBE0-D3(BJ) against ωB97M-V": {"on_each_member's_sign": {"agree": 9, "disagree": 0}, "on_each_pair's_order": {"agree": 30, "disagree": 0, "too_close_to_tell": 6}, "mean_difference": -0.0211, "mean_absolute_difference_as_percent_of_the_mean_size": 4.3, "mean_absolute_difference_in_changes_between_members_as_percent_of_their_mean_size": 23.5}, "r²SCAN-D4 against ωB97M-V": {"on_each_member's_sign": {"agree": 9, "disagree": 0}, "on_each_pair's_order": {"agree": 32, "disagree": 1, "too_close_to_tell": 3}, "mean_difference": -0.174, "mean_absolute_difference_as_percent_of_the_mean_size": 8.5, "mean_absolute_difference_in_changes_between_members_as_percent_of_their_mean_size": 31.2}, "B2GP-PLYP-D3(BJ) against ωB97M-V": {"on_each_member's_sign": {"agree": 9, "disagree": 0}, "on_each_pair's_order": {"agree": 30, "disagree": 1, "too_close_to_tell": 5}, "mean_difference": 0.00556, "mean_absolute_difference_as_percent_of_the_mean_size": 3.5, "mean_absolute_difference_in_changes_between_members_as_percent_of_their_mean_size": 18.7}, "CCSD(T) against ωB97M-V": {"on_each_member's_sign": {"agree": 9, "disagree": 0}, "on_each_pair's_order": {"agree": 29, "disagree": 1, "too_close_to_tell": 6}, "mean_difference": -0.0233, "mean_absolute_difference_as_percent_of_the_mean_size": 4.1, "mean_absolute_difference_in_changes_between_members_as_percent_of_their_mean_size": 20.0}}}, {"quantity": "the threshold at 0 K of dissociative ionisation, in eV", "methods_and_checks": ["A threshold is the least energy that an electron has to bring for the parts at rest, with no barrier or resonance calculated, and a negative one means that the step gives out energy. Single points in PySCF, in a triple-zeta basis with diffuse functions (quadruple zeta for CCSD(T)), on ωB97X-D3(BJ) structures, with a shared spin–orbit shift and, unless the value is vertical, zero-point energy. A member may never have been made. Each ion has the lowest form that any start reached. Other isomers weren't searched for, and may lie lower. The check that follows covers only the members that are marked as within it. On 16 measured thresholds of dissociative ionisation (of halomethanes, three hydrides and three carbonyls), ωB97M-V is off by a mean of 0.25 eV (2.1%), which passes the limit of 3% that was set beforehand, as do its trends."], "members": [{"member": "e⁻ + Sc(tBu)Cl2 → ScCl2⁺ + tBu + 2 e⁻", "note": "Sc(tBu)Cl2 has 1 further Sc–C contact at a bonding distance (2.39 Å).", "ωB97M-V": 9.75, "PBE0-D3(BJ)": 9.63, "r²SCAN-D4": 9.47, "B2GP-PLYP-D3(BJ)": 9.81, "CCSD(T)": 9.97}, {"member": "e⁻ + Y(tBu)Cl2 → YCl2⁺ + tBu + 2 e⁻", "note": "Y(tBu)Cl2 has 1 further Y–C contact at a bonding distance (2.55 Å).", "ωB97M-V": 9.11, "PBE0-D3(BJ)": 8.97, "r²SCAN-D4": 8.84, "B2GP-PLYP-D3(BJ)": 9.11, "CCSD(T)": 9.23}, {"member": "e⁻ + La(tBu)Cl2 → LaCl2⁺ + tBu + 2 e⁻", "note": "La(tBu)Cl2 has 2 further La–C contacts at a bonding distance (2.92, 2.93 Å) and 2 further La–H contacts at a bonding distance (2.64 Å).", "ωB97M-V": 8.44, "PBE0-D3(BJ)": 8.33, "r²SCAN-D4": 8.2, "B2GP-PLYP-D3(BJ)": 8.48, "CCSD(T)": 8.53}, {"member": "e⁻ + B(tBu)Cl2 → BCl2⁺ + tBu + 2 e⁻", "ωB97M-V": 11.4, "PBE0-D3(BJ)": 11.34, "r²SCAN-D4": 11.14, "B2GP-PLYP-D3(BJ)": 11.37, "CCSD(T)": 11.52}, {"member": "e⁻ + Al(tBu)Cl2 → AlCl2⁺ + tBu + 2 e⁻", "ωB97M-V": 10.82, "PBE0-D3(BJ)": 10.74, "r²SCAN-D4": 10.6, "B2GP-PLYP-D3(BJ)": 10.79, "CCSD(T)": 10.89}, {"member": "e⁻ + Si(tBu)Cl2 → SiCl2⁺ + tBu + 2 e⁻", "ωB97M-V": 11.17, "PBE0-D3(BJ)": 11.2, "r²SCAN-D4": 11.02, "B2GP-PLYP-D3(BJ)": 11.24, "CCSD(T)": 11.35}, {"member": "e⁻ + P(tBu)Cl2 → PCl2⁺ + tBu + 2 e⁻", "ωB97M-V": 11.28, "PBE0-D3(BJ)": 11.28, "r²SCAN-D4": 11.08, "B2GP-PLYP-D3(BJ)": 11.33, "CCSD(T)": 11.44}, {"member": "e⁻ + As(tBu)Cl2 → AsCl2⁺ + tBu + 2 e⁻", "ωB97M-V": 11.08, "PBE0-D3(BJ)": 11.01, "r²SCAN-D4": 10.84, "B2GP-PLYP-D3(BJ)": 11.09, "CCSD(T)": 11.17}, {"member": "e⁻ + Sb(tBu)Cl2 → SbCl2⁺ + tBu + 2 e⁻", "ωB97M-V": 10.58, "PBE0-D3(BJ)": 10.46, "r²SCAN-D4": 10.29, "B2GP-PLYP-D3(BJ)": 10.55, "CCSD(T)": 10.6}], "agreement": {"margin": 0.05, "all methods": {"on_each_member's_sign": {"agree": 9, "disagree": 0}, "on_each_pair's_order": {"agree": 35, "disagree": 0, "too_close_to_tell": 1}}, "PBE0-D3(BJ) against ωB97M-V": {"on_each_member's_sign": {"agree": 9, "disagree": 0}, "on_each_pair's_order": {"agree": 36, "disagree": 0}, "mean_difference": -0.0744, "mean_absolute_difference_as_percent_of_the_mean_size": 0.8, "mean_absolute_difference_in_changes_between_members_as_percent_of_their_mean_size": 5.5}, "r²SCAN-D4 against ωB97M-V": {"on_each_member's_sign": {"agree": 9, "disagree": 0}, "on_each_pair's_order": {"agree": 36, "disagree": 0}, "mean_difference": -0.239, "mean_absolute_difference_as_percent_of_the_mean_size": 2.3, "mean_absolute_difference_in_changes_between_members_as_percent_of_their_mean_size": 4.2}, "B2GP-PLYP-D3(BJ) against ωB97M-V": {"on_each_member's_sign": {"agree": 9, "disagree": 0}, "on_each_pair's_order": {"agree": 35, "disagree": 0, "too_close_to_tell": 1}, "mean_difference": 0.0156, "mean_absolute_difference_as_percent_of_the_mean_size": 0.3, "mean_absolute_difference_in_changes_between_members_as_percent_of_their_mean_size": 4.0}, "CCSD(T) against ωB97M-V": {"on_each_member's_sign": {"agree": 9, "disagree": 0}, "on_each_pair's_order": {"agree": 36, "disagree": 0}, "mean_difference": 0.119, "mean_absolute_difference_as_percent_of_the_mean_size": 1.1, "mean_absolute_difference_in_changes_between_members_as_percent_of_their_mean_size": 6.0}}}, {"quantity": "the threshold at 0 K of dissociative attachment, with the electron on what remains, in eV", "methods_and_checks": ["A threshold is the least energy that an electron has to bring for the parts at rest, with no barrier or resonance calculated, and a negative one means that the step gives out energy. Single points in PySCF, in a triple-zeta basis with diffuse functions (quadruple zeta for CCSD(T)), on ωB97X-D3(BJ) structures, with a shared spin–orbit shift and, unless the value is vertical, zero-point energy. A member may never have been made. Each ion has the lowest form that any start reached. Other isomers weren't searched for, and may lie lower. Thresholds of attachment aren't checked against measurements."], "members": [{"member": "e⁻ + Sc(tBu)Cl2 → ScCl2⁻ + tBu", "note": "Sc(tBu)Cl2 has 1 further Sc–C contact at a bonding distance (2.39 Å). In the reference determinant of CCSD(T), ScCl2⁻ is a mixture of spins (⟨S²⟩ is 0.34, against 0.00 for a pure singlet), which makes CCSD(T) less sure.", "ωB97M-V": 1.01, "PBE0-D3(BJ)": 1.11, "r²SCAN-D4": 1.09, "B2GP-PLYP-D3(BJ)": 1.17, "CCSD(T)": 1.29}, {"member": "e⁻ + Y(tBu)Cl2 → YCl2⁻ + tBu", "note": "Y(tBu)Cl2 has 1 further Y–C contact at a bonding distance (2.55 Å).", "ωB97M-V": 0.96, "PBE0-D3(BJ)": 1.03, "r²SCAN-D4": 1.13, "B2GP-PLYP-D3(BJ)": 0.96, "CCSD(T)": 0.95}, {"member": "e⁻ + La(tBu)Cl2 → LaCl2⁻ + tBu", "note": "La(tBu)Cl2 has 2 further La–C contacts at a bonding distance (2.92, 2.93 Å) and 2 further La–H contacts at a bonding distance (2.64 Å).", "ωB97M-V": 1.3, "PBE0-D3(BJ)": 1.27, "r²SCAN-D4": 1.07, "B2GP-PLYP-D3(BJ)": 1.26, "CCSD(T)": 1.14}, {"member": "e⁻ + B(tBu)Cl2 → BCl2⁻ + tBu", "ωB97M-V": 2.77, "PBE0-D3(BJ)": 2.73, "r²SCAN-D4": 2.58, "B2GP-PLYP-D3(BJ)": 2.84, "CCSD(T)": 2.75}, {"member": "e⁻ + Al(tBu)Cl2 → AlCl2⁻ + tBu", "ωB97M-V": 0.66, "PBE0-D3(BJ)": 0.58, "r²SCAN-D4": 0.56, "B2GP-PLYP-D3(BJ)": 0.73, "CCSD(T)": 0.72}, {"member": "e⁻ + Si(tBu)Cl2 → SiCl2⁻ + tBu", "ωB97M-V": 0.47, "PBE0-D3(BJ)": 0.44, "r²SCAN-D4": 0.35, "B2GP-PLYP-D3(BJ)": 0.57, "CCSD(T)": 0.57}, {"member": "e⁻ + P(tBu)Cl2 → PCl2⁻ + tBu", "ωB97M-V": 1.16, "PBE0-D3(BJ)": 1.1, "r²SCAN-D4": 0.97, "B2GP-PLYP-D3(BJ)": 1.2, "CCSD(T)": 1.22}, {"member": "e⁻ + As(tBu)Cl2 → AsCl2⁻ + tBu", "note": "The methods disagree on the spin of AsCl2⁻: the triplet is lower in r²SCAN-D4, by up to 0.04 eV. The relaxed AsCl2⁻ is taken as the singlet in every method.", "ωB97M-V": 0.71, "PBE0-D3(BJ)": 0.69, "r²SCAN-D4": 0.57, "B2GP-PLYP-D3(BJ)": 0.79, "CCSD(T)": 0.77}, {"member": "e⁻ + Sb(tBu)Cl2 → SbCl2⁻ + tBu", "note": "The methods disagree on the spin of SbCl2⁻: the triplet is lower in PBE0-D3(BJ) and r²SCAN-D4, by up to 0.10 eV. The relaxed SbCl2⁻ is taken as the singlet in every method.", "ωB97M-V": 0.36, "PBE0-D3(BJ)": 0.34, "r²SCAN-D4": 0.23, "B2GP-PLYP-D3(BJ)": 0.45, "CCSD(T)": 0.43}], "agreement": {"margin": 0.05, "all methods": {"on_each_member's_sign": {"agree": 9, "disagree": 0}, "on_each_pair's_order": {"agree": 29, "disagree": 5, "too_close_to_tell": 2}}, "PBE0-D3(BJ) against ωB97M-V": {"on_each_member's_sign": {"agree": 9, "disagree": 0}, "on_each_pair's_order": {"agree": 33, "disagree": 0, "too_close_to_tell": 3}, "mean_difference": -0.0122, "mean_absolute_difference_as_percent_of_the_mean_size": 4.8, "mean_absolute_difference_in_changes_between_members_as_percent_of_their_mean_size": 8.6}, "r²SCAN-D4 against ωB97M-V": {"on_each_member's_sign": {"agree": 9, "disagree": 0}, "on_each_pair's_order": {"agree": 30, "disagree": 3, "too_close_to_tell": 3}, "mean_difference": -0.0944, "mean_absolute_difference_as_percent_of_the_mean_size": 14.4, "mean_absolute_difference_in_changes_between_members_as_percent_of_their_mean_size": 19.4}, "B2GP-PLYP-D3(BJ) against ωB97M-V": {"on_each_member's_sign": {"agree": 9, "disagree": 0}, "on_each_pair's_order": {"agree": 33, "disagree": 0, "too_close_to_tell": 3}, "mean_difference": 0.0633, "mean_absolute_difference_as_percent_of_the_mean_size": 6.9, "mean_absolute_difference_in_changes_between_members_as_percent_of_their_mean_size": 9.0}, "CCSD(T) against ωB97M-V": {"on_each_member's_sign": {"agree": 9, "disagree": 0}, "on_each_pair's_order": {"agree": 31, "disagree": 3, "too_close_to_tell": 2}, "mean_difference": 0.0489, "mean_absolute_difference_as_percent_of_the_mean_size": 8.7, "mean_absolute_difference_in_changes_between_members_as_percent_of_their_mean_size": 17.0}}}]}